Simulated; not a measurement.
{"formula": "WRu3", "space_group": "I4/mmm", "property": "Mössbauer parameters", "of": {"nucleus": "99Ru"}, "method": {"name": "r²SCAN", "program": "dft", "known_error": "In our tests its isomer shifts missed 11 measured ones by 0.06 mm/s on average, of a range of 1.9."}, "notes": ["The parameters are for atoms at rest. Velocities are for the γ ray of 89.4 keV. The coupling is eQVzz, for the excited level's tabulated quadrupole moment Q of +231 mb (Stone, IAEA, INDC(NDS)-0833, 2021). A site's number counts its element's sites in the structure's order.", "The isomer shift is against Ru metal, from the density at the nucleus by a straight line that is fitted to the measured shifts of 11 sites. Four of those are complex ions, which we calculated in salts of our own choice. We haven't compared this nucleus's calculated couplings with measured ones.", "Spin–orbit coupling is left out, which can move the gradients at and beside W. In our tests it moved some heavy elements' by next to nothing, and Bi's in Bi₂Se₃ by over half."], "caution": "The crystal's structure or ground state is in some doubt; see the notes after the results.", "values": {"sites": {"Ru1": {"isomer_shift_mm_per_s": 0.04, "quadrupole_coupling_mm_per_s": -0.07, "Vzz_1e21_V_per_m2": -0.94, "asymmetry": 0.32, "Vzz_axis": "along c"}, "Ru2": {"isomer_shift_mm_per_s": 0.04, "quadrupole_coupling_mm_per_s": 0.05, "Vzz_1e21_V_per_m2": 0.68, "asymmetry": 0, "Vzz_axis": "along c"}, "Ru3": {"isomer_shift_mm_per_s": 0.04, "quadrupole_coupling_mm_per_s": -0.11, "Vzz_1e21_V_per_m2": -1.48, "asymmetry": 0, "Vzz_axis": "along c"}}, "mean_isomer_shift_mm_per_s": 0.04}, "structure": {"cell": {"a": 3.829, "c": 15.378}, "sites": [["W", "4e", 0, 0, 0.1238], ["Ru", "4c", 0, 0.5, 0], ["Ru", "4d", 0, 0.5, 0.25], ["Ru", "4e", 0, 0, 0.374]], "relaxed_in": "r²SCAN", "starting_structure": "a calculated one from the Alexandria database"}, "ground_state": {"method": "r²SCAN", "program": "dft", "energy_above_hull_meV_per_atom": 59, "magnetic_order": "none"}, "notes_on_the_results": {"notes": ["At Ru2, a coarser mesh of k-points changes the quadrupole coupling by 0.01 mm/s.", "At Ru3, a coarser mesh of k-points changes the quadrupole coupling by 0.01 mm/s.", "By Löwdin's projections, Ru1's d orbitals hold 7.24 electrons, and dxy + dx²−y² − (dxz + dyz)/2 − dz² is −0.04, with z along the axis of Vzz; Ru2's d orbitals hold 7.24 electrons, and dxy + dx²−y² − (dxz + dyz)/2 − dz² is −0.02, with z along the axis of Vzz; Ru3's d orbitals hold 7.23 electrons, and dxy + dx²−y² − (dxz + dyz)/2 − dz² is +0.01, with z along the axis of Vzz. These counts move charge from anions to cations, so they compare only between sites with like neighbours, and to about 0.03 electron. A positive imbalance makes Vzz more positive, but uneven p orbitals, which aren't counted, often outweigh it.", "The remaining notes are on the crystal's structure and ground state.", "The crystal lies 59 meV per atom above another structure of this formula, one from the Materials Project in space group P6_3/mmc."]}, "run_times": {"this_property": ["r²SCAN single point with electric field gradients (8 atoms, 3,888 k-points): 18 s on 16 vCPUs (AMD EPYC).", "r²SCAN single point with electric field gradients (8 atoms, 1,728 k-points): 30 s on 4 vCPUs (AMD EPYC).", "r²SCAN single point (8 atoms, 800 k-points): 16 s on 4 vCPUs (AMD EPYC).", "Together these used 7.9 vCPU-minutes."]}}